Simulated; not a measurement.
{"material": "amorphous SiO₂/largely crystalline HfO₂ with an oxide layer of Ce", "family": "dipole layers between amorphous silica and largely crystalline hafnia", "design": {"dopant": "Ce", "codopant": null, "share": 50}, "added_cations_1e14_per_cm2": {"Ce": 7.26}, "method": "Learned potentials made this structure. NEP89 quenched the two films, and PET-MAD relaxed them, and then, with every mass set to 25 u, melted the middle of the stack at 5000 K, held it at 3200 K for 4.5 ps, cooled it to 1400 K in 9 ps and then to 100 K, and relaxed it. r²SCAN at 500 eV (PAW, Γ point, dipole correction) then relaxed it for up to 12 steps, towards 0.12 eV/Å. Atoms tagged 0 stayed where the potentials put them, and those tagged 2 moved as one body. The undoped stacks' and crystalline oxides' values were calculated beforehand in the DFT code, with the same PAW files. A threshold shift is the vacuum step of a blank, which is the same stack with a layer of HfO₂, less this stack's.", "check_against_measurements": "This method missed its check: for six elements, differences between mean shifts were 0.32 V off, where 0.25 was allowed and predicting no change gives 0.44. That supports a large change's direction, and not its size. The other quantities are unchecked. No measured shift was compared for Ce.", "limits": "There is no silicon channel, gate metal or fixed charge, and the layer was put at the interface by hand. The potentials have no explicit long-range electrostatics. PET-MAD's energies favour large dipoles more than r²SCAN's do, so it probably exaggerates differences between layers. The slab's free faces can set its gap. The melt's height is fixed by an assumed volume for each oxide, which the added thickness mostly repeats.", "note": "This is one small glass. Its step scatters from glass to glass by 0.6 to 1.2 V, depending on the layer, so only the mean of many is a prediction. A state's shares are as the DFT code divides it among the atoms, and another division would give other shares.", "zero_of_the_shifts": "The blank only adds HfO₂ to HfO₂, which should shift nothing, yet its vacuum step lies 0.26 ± 0.05 V from that of the stack with no layer, for an unknown cause. So the zero of these shifts is unsure by about that much, and those from the blank were mostly more negative than the measured ones.", "threshold_shift_of_all_cells_V": {"mean": -0.481, "standard_error": 0.057, "cells": 124, "mean_from_the_stack_with_no_layer": -0.22}, "r2SCAN": {"vacuum_step_hafnia_less_silica_eV": -1.569, "slab_gap_eV": 1.717, "highest_filled_state_shares": {"Si": 0.01, "O": 0.87, "Hf": 0.01, "Ce": 0.11}, "lowest_empty_state_shares": {"Si": 0.0, "O": 0.04, "Hf": 0.0, "Ce": 0.95}, "threshold_shift_V": -0.453, "largest_force_left_eV_per_angstrom": 0.087, "dopants": {"Ce": {"effective_coordination_number": 5.79, "oxygen_bond_angstrom": 2.274, "share_of_its_oxygens_on_Si": 0.31, "share_of_its_oxygens_on_Hf": 0.63}}, "Si_O_Si_bridges": 41, "oxygens_on_one_Si": 14, "O_O_bonds": 0}, "structure_from_the_learned_potentials": {"cell_angstrom": [10.5, 10.5, 30.0], "elements": "Si O Si O Si O Si Si O O O Si O Si O O O Si O O O O Si O Si O O O O Si O O O O O O Si Si Si Si Si O O O O O Si O O O O O O O O O Si O O O Si Si O O O Si O Si O O Si Si O O Hf Hf O O Hf O Hf O O O O Hf Hf O Hf O Hf O O Hf O O O O O Hf O Hf O O O O Hf O O O O Hf O O Hf O O Hf Hf O O Hf O Hf Hf O Hf O O O Hf O O O Hf O O O O O O Hf Hf O O Ce O O Ce O O Ce Ce O O Ce Ce O Ce O O O O Ce O O O O", "tags": "010100001111110111111101100110010010111010000111100000100001010011010010121221122121122112221112211121211111221211112211122212121221221222121222111111111111111111111111", "positions_angstrom": [[3.743, 9.258, 7.55], [6.102, 2.686, 11.134], [0.996, 9.025, 6.708], [2.193, 9.394, 13.279], [5.669, 6.847, 7.716], [3.729, 0.395, 7.763], [1.188, 6.043, 6.389], [9.689, 3.949, 6.158], [5.608, 8.546, 12.021], [7.705, 2.047, 15.28], [0.276, 5.849, 12.509], [8.735, 1.423, 9.559], [1.059, 7.377, 10.32], [2.61, 2.309, 12.788], [6.398, 7.084, 9.141], [5.57, 6.088, 12.956], [2.057, 3.83, 13.022], [7.737, 8.28, 15.386], [0.441, 4.808, 10.217], [9.141, 0.313, 10.62], [7.832, 3.945, 12.59], [1.389, 1.303, 12.338], [3.985, 4.706, 6.51], [9.257, 1.614, 13.091], [5.795, 10.154, 12.156], [5.349, 4.508, 5.585], [6.988, 3.467, 7.418], [8.681, 2.839, 10.357], [4.582, 4.868, 16.526], [10.188, 5.199, 8.823], [9.614, 4.097, 7.785], [10.187, 9.807, 12.691], [8.946, 6.193, 9.108], [3.477, 3.138, 6.749], [0.16, 2.884, 14.959], [4.702, 2.614, 8.83], [7.411, 3.588, 11.087], [6.537, 7.33, 12.576], [4.823, 1.987, 10.465], [4.295, 1.884, 7.446], [8.69, 5.617, 16.218], [2.595, 9.152, 6.401], [4.532, 5.652, 7.761], [8.241, 4.316, 5.452], [0.747, 9.041, 8.319], [3.567, 2.361, 11.432], [1.184, 5.991, 11.162], [7.662, 7.018, 11.419], [2.755, 5.882, 11.488], [8.18, 1.117, 6.414], [0.695, 7.567, 6.042], [9.844, 1.242, 8.423], [0.072, 10.287, 6.22], [0.232, 5.026, 5.571], [1.633, 9.833, 10.708], [2.716, 5.594, 5.985], [6.854, 4.629, 6.267], [5.634, 1.477, 6.634], [7.288, 1.22, 8.825], [5.157, 0.395, 10.819], [9.772, 1.103, 6.772], [8.952, 0.285, 12.22], [5.046, 8.304, 7.213], [3.22, 8.6, 8.943], [7.02, 4.831, 10.168], [7.561, 6.325, 9.961], [6.85, 6.189, 6.777], [1.693, 8.672, 9.593], [0.929, 5.877, 8.0], [10.278, 2.436, 5.974], [1.247, 10.173, 12.241], [7.044, 1.832, 7.329], [2.033, 4.583, 17.31], [3.062, 3.068, 22.535], [8.339, 10.009, 20.293], [1.813, 6.56, 24.121], [5.916, 4.815, 24.545], [5.328, 2.454, 16.147], [2.997, 10.142, 20.417], [0.666, 4.811, 24.548], [1.814, 3.062, 24.121], [4.245, 3.002, 18.729], [8.311, 3.062, 22.536], [9.585, 1.185, 20.826], [8.244, 9.82, 15.296], [9.725, 8.31, 23.017], [7.063, 3.063, 24.122], [6.991, 1.032, 20.395], [3.112, 3.126, 20.447], [0.669, 8.311, 24.542], [4.476, 8.314, 23.017], [5.59, 10.064, 22.732], [4.347, 4.761, 20.922], [5.555, 8.653, 18.119], [7.19, 5.206, 16.775], [0.668, 1.313, 24.544], [8.31, 6.566, 22.535], [10.131, 3.09, 18.972], [3.176, 6.491, 14.783], [0.431, 1.169, 19.038], [3.109, 4.816, 24.494], [3.247, 6.39, 20.28], [0.339, 6.559, 22.732], [1.927, 6.76, 18.785], [6.828, 2.906, 18.581], [7.369, 7.727, 13.92], [0.536, 4.986, 18.625], [1.864, 1.503, 20.401], [0.341, 3.063, 22.731], [3.06, 10.062, 22.534], [9.415, 8.397, 20.947], [9.726, 4.811, 23.018], [3.821, 8.268, 20.854], [9.41, 10.302, 18.58], [3.618, 5.425, 13.215], [3.873, 0.289, 16.241], [8.36, 1.316, 24.493], [1.812, 10.061, 24.119], [3.131, 6.29, 16.859], [9.455, 4.926, 20.89], [4.33, 1.344, 20.876], [9.726, 1.313, 23.018], [5.918, 1.313, 24.547], [7.062, 6.564, 24.12], [5.77, 4.638, 18.169], [3.11, 8.313, 24.492], [8.374, 6.666, 20.337], [3.11, 1.314, 24.487], [1.525, 1.754, 17.467], [8.357, 4.814, 24.49], [4.476, 4.814, 23.018], [1.443, 9.744, 19.233], [8.361, 8.313, 24.494], [8.31, 10.064, 22.536], [5.564, 1.339, 19.069], [5.589, 3.063, 22.733], [3.06, 6.563, 22.535], [5.918, 8.316, 24.544], [4.628, 6.366, 18.72], [0.337, 10.062, 22.732], [9.897, 4.978, 16.986], [4.478, 1.313, 23.016], [7.064, 10.063, 24.122], [5.589, 6.565, 22.73], [5.179, 0.118, 13.579], [10.1, 3.938, 13.227], [6.41, 0.035, 17.758], [4.38, 10.094, 19.018], [2.695, 9.281, 15.337], [7.106, 8.334, 19.583], [8.625, 5.021, 14.714], [3.089, 2.616, 16.311], [6.053, 0.547, 15.542], [7.412, 10.353, 12.378], [2.967, 1.777, 14.283], [9.723, 1.057, 15.301], [0.258, 8.405, 17.781], [8.815, 7.286, 16.145], [8.289, 3.155, 20.201], [1.432, 7.548, 16.359], [7.094, 5.261, 19.671], [4.681, 3.808, 13.826], [9.761, 6.677, 18.905], [6.492, 4.01, 14.678], [6.416, 8.344, 16.321], [1.859, 4.657, 20.239], [3.898, 8.195, 17.022], [0.648, 10.011, 16.106]]}, "structure_after_r2SCAN": {"cell_angstrom": [10.5, 10.5, 30.0], "elements": "Si O Si O Si O Si Si O O O Si O Si O O O Si O O O O Si O Si O O O O Si O O O O O O Si Si Si Si Si O O O O O Si O O O O O O O O O Si O O O Si Si O O O Si O Si O O Si Si O O Hf Hf O O Hf O Hf O O O O Hf Hf O Hf O Hf O O Hf O O O O O Hf O Hf O O O O Hf O O O O Hf O O Hf O O Hf Hf O O Hf O Hf Hf O Hf O O O Hf O O O Hf O O O O O O Hf Hf O O Ce O O Ce O O Ce Ce O O Ce Ce O Ce O O O O Ce O O O O", "tags": "010100001111110111111101100110010010111010000111100000100001010011010010121221122121122112221112211121211111221211112211122212121221221222121222111111111111111111111111", "positions_angstrom": [[3.743, 9.258, 7.55], [6.125, 2.674, 11.129], [0.996, 9.025, 6.708], [2.22, 9.54, 13.131], [5.669, 6.847, 7.716], [3.729, 0.395, 7.763], [1.188, 6.043, 6.389], [9.689, 3.949, 6.158], [5.749, 8.55, 11.903], [7.971, 2.373, 15.058], [0.526, 5.941, 12.479], [8.726, 1.421, 9.549], [1.105, 7.413, 10.3], [2.605, 2.303, 12.647], [6.398, 7.084, 9.141], [5.738, 6.099, 12.9], [2.192, 3.856, 12.872], [8.104, 8.464, 15.201], [0.441, 4.826, 10.23], [8.985, 0.279, 10.616], [7.877, 4.045, 12.5], [1.32, 1.397, 12.19], [3.985, 4.706, 6.51], [9.322, 1.714, 12.963], [5.782, 10.148, 12.139], [5.349, 4.508, 5.585], [6.988, 3.467, 7.418], [8.696, 2.857, 10.318], [5.173, 5.458, 16.19], [10.188, 5.199, 8.823], [9.614, 4.097, 7.785], [10.168, 9.85, 12.617], [8.946, 6.193, 9.108], [3.477, 3.138, 6.749], [0.348, 3.078, 14.733], [4.702, 2.614, 8.83], [7.415, 3.601, 11.037], [6.673, 7.367, 12.515], [4.867, 1.97, 10.417], [4.295, 1.884, 7.446], [9.204, 5.894, 15.875], [2.595, 9.152, 6.401], [4.532, 5.652, 7.761], [8.241, 4.316, 5.452], [0.747, 9.041, 8.319], [3.589, 2.331, 11.336], [1.32, 6.018, 11.069], [7.78, 7.005, 11.377], [2.907, 5.829, 11.226], [8.18, 1.117, 6.414], [0.695, 7.567, 6.042], [9.844, 1.242, 8.423], [0.072, 10.287, 6.22], [0.232, 5.026, 5.571], [1.581, 9.925, 10.607], [2.716, 5.594, 5.985], [6.854, 4.629, 6.267], [5.634, 1.477, 6.634], [7.288, 1.22, 8.825], [5.19, 0.384, 10.792], [9.772, 1.103, 6.772], [8.918, 0.346, 12.227], [5.046, 8.304, 7.213], [3.22, 8.6, 8.943], [6.985, 4.833, 10.119], [7.564, 6.318, 9.93], [6.85, 6.189, 6.777], [1.704, 8.707, 9.571], [0.929, 5.877, 8.0], [10.278, 2.436, 5.974], [1.196, 10.254, 12.134], [7.044, 1.832, 7.329], [2.591, 5.027, 17.079], [3.581, 3.511, 22.119], [8.792, 10.42, 19.908], [2.332, 7.003, 23.706], [6.435, 5.257, 24.129], [5.811, 2.915, 16.119], [3.489, 10.601, 20.03], [1.185, 5.254, 24.132], [2.332, 3.505, 23.706], [4.724, 3.503, 18.369], [8.83, 3.504, 22.12], [10.062, 1.622, 20.434], [8.491, 10.029, 15.024], [10.244, 8.753, 22.601], [7.582, 3.505, 23.706], [7.452, 1.423, 19.916], [3.571, 3.558, 20.047], [1.188, 8.754, 24.126], [4.994, 8.757, 22.601], [6.109, 10.507, 22.316], [4.831, 5.209, 20.492], [5.914, 8.921, 17.887], [7.762, 5.499, 16.568], [1.187, 1.755, 24.128], [8.829, 7.008, 22.119], [10.594, 3.496, 18.596], [3.243, 6.356, 14.498], [0.921, 1.575, 18.717], [3.628, 5.258, 24.078], [3.692, 6.833, 19.918], [0.858, 7.002, 22.316], [2.358, 7.24, 18.425], [7.31, 3.369, 18.279], [7.47, 7.848, 13.842], [0.976, 5.397, 18.3], [2.327, 1.928, 20.097], [0.86, 3.505, 22.315], [3.578, 10.504, 22.118], [9.961, 8.823, 20.512], [10.245, 5.253, 22.602], [4.327, 8.714, 20.437], [9.864, 10.75, 18.192], [3.767, 5.358, 12.974], [4.351, 0.909, 16.091], [8.879, 1.759, 24.077], [2.331, 10.504, 23.703], [3.541, 6.763, 16.451], [9.987, 5.367, 20.456], [4.828, 1.801, 20.438], [10.245, 1.756, 22.602], [6.436, 1.755, 24.131], [7.58, 7.006, 23.704], [6.229, 5.092, 17.919], [3.629, 8.755, 24.076], [8.85, 7.11, 19.957], [3.629, 1.757, 24.071], [2.123, 2.248, 17.272], [8.876, 5.256, 24.074], [4.994, 5.256, 22.602], [1.92, 10.181, 18.871], [8.88, 8.756, 24.078], [8.829, 10.507, 22.12], [6.028, 1.771, 18.576], [6.108, 3.506, 22.317], [3.579, 7.006, 22.119], [6.437, 8.758, 24.128], [5.109, 6.913, 18.398], [0.856, 10.504, 22.316], [10.506, 5.326, 16.551], [4.997, 1.755, 22.6], [7.583, 10.506, 23.707], [6.108, 7.007, 22.314], [5.06, -0.035, 13.56], [10.212, 4.035, 12.971], [6.849, 0.379, 17.322], [4.836, 10.524, 18.62], [3.098, 9.994, 15.012], [7.575, 8.768, 19.326], [8.947, 5.241, 14.413], [3.549, 3.126, 16.007], [6.4, 0.902, 15.244], [7.341, 10.552, 12.529], [2.984, 1.724, 14.108], [9.94, 1.313, 15.196], [0.723, 8.811, 17.467], [9.367, 7.542, 15.695], [8.775, 3.566, 19.832], [1.946, 8.101, 16.002], [7.535, 5.7, 19.398], [4.768, 3.837, 13.877], [10.161, 7.05, 18.451], [6.728, 4.402, 14.584], [7.038, 8.366, 16.389], [2.328, 5.106, 19.892], [4.439, 8.648, 16.468], [1.015, 10.508, 15.928]]}, "run_times": ["melt and quench of 2 cells with the learned potential PET-MAD, 64 runs (168 atoms): 2,114 to 5,692 s each on 4 vCPUs (AMD EPYC, Intel Xeon).", "r²SCAN relaxation, 128 runs (168 atoms): 595 to 18,327 s each on 16 vCPUs (AMD EPYC, Intel Xeon).", "HSE06 single point, 4 runs (168 atoms): 548 to 1,435 s each on 16 vCPUs (AMD EPYC, Intel Xeon)."]}